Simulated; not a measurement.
{"series": "Guests as interstitials at the Σ3 (112)[1-10] symmetric tilt boundary of RuAl (CsCl type)", "what_changes": "the guest", "about": "These values are gathered from the members' own records, and the series may have further members that aren't given here. A pair of members is compared in the methods that have both. The methods disagree on it if two put it in opposite orders, each by more than any stated margin, and it's otherwise too close to tell if one is within that margin. Signs are counted likewise. A percentage is null where the mean size is within the margin. Agreement between methods doesn't show that they're right.", "quantities": [{"quantity": "segregation energy, in eV: the guest's lowest form at the boundary less its lowest in the bulk, so negative where it's bound", "methods_and_checks": ["r²SCAN relaxations, from a learned potential's search, with the other methods as single points on those structures, scaled to their own lattices. They're at 0 K, with one guest in a small periodic cell. A guest is kept to its named sort of site, in the bulk too, though it may prefer another. In our tests on 6 cases in conducting compounds, twice the area moved the lowest segregation energy by 0.03 eV on average (3% of the mean size, and at most 0.05 eV), and the change in the work of separation by 0.02 eV on average (2% of the mean size, and at most 0.03 eV). Harder searches on other potentials found a form over 0.05 eV lower, in the bulk or at the boundary, in 1 of 20 random cases, and on the faces in 1 of 20. The wider cells were of NiAl, RuAl and TiN, the searches were in those, ZrN and TaN, and neither had a silicide or an antisite. An added guest in a conducting compound has many forms. Too few measurements could be compared to pass or fail our segregation energies in conducting compounds. Against the only one, a loosely measured free energy in NiAl, r²SCAN bound the guest too strongly, by 438% of the measured size."], "members": [{"member": "H as an interstitial", "note": "In r²SCAN, at the boundary, the cell without the guest is magnetic, which may be an artefact.", "r²SCAN": -0.28, "PBEsol": -0.35, "RPBE": -0.29}, {"member": "B as an interstitial", "note": "In r²SCAN, at the boundary, the cell without the guest is magnetic, which may be an artefact.", "r²SCAN": -1.34, "PBEsol": -1.36, "RPBE": -1.28}, {"member": "C as an interstitial", "note": "In r²SCAN, at the boundary, the cell without the guest is magnetic, which may be an artefact.", "r²SCAN": -1.39, "PBEsol": -1.39, "RPBE": -1.31}, {"member": "N as an interstitial", "note": "In r²SCAN, at the boundary, the cell without the guest is magnetic, which may be an artefact.", "r²SCAN": -1.01, "PBEsol": -1.06, "RPBE": -0.96}, {"member": "O as an interstitial", "note": "In r²SCAN, at the boundary, the cell without the guest is magnetic, which may be an artefact.", "r²SCAN": -0.61, "PBEsol": -0.58, "RPBE": -0.61}, {"member": "F as an interstitial", "note": "In r²SCAN, at the boundary, the cell without the guest is magnetic, which may be an artefact.", "r²SCAN": -1.4, "PBEsol": -1.31, "RPBE": -1.28}], "agreement": {"margin": 0.05, "all methods": {"on_each_member's_sign": {"agree": 6, "disagree": 0}, "on_each_pair's_order": {"agree": 12, "disagree": 0, "too_close_to_tell": 3}}, "PBEsol against r²SCAN": {"on_each_member's_sign": {"agree": 6, "disagree": 0}, "on_each_pair's_order": {"agree": 12, "disagree": 0, "too_close_to_tell": 3}, "mean_difference": -0.00333, "mean_absolute_difference_as_percent_of_the_mean_size": 4.3, "mean_absolute_difference_in_changes_between_members_as_percent_of_their_mean_size": 12.8}, "RPBE against r²SCAN": {"on_each_member's_sign": {"agree": 6, "disagree": 0}, "on_each_pair's_order": {"agree": 12, "disagree": 0, "too_close_to_tell": 3}, "mean_difference": 0.05, "mean_absolute_difference_as_percent_of_the_mean_size": 5.3, "mean_absolute_difference_in_changes_between_members_as_percent_of_their_mean_size": 10.9}}}, {"quantity": "change in the ideal work of separation, in eV for each guest, when the boundary is parted into two free faces, with the guest in its lowest form on or just under either face", "methods_and_checks": ["r²SCAN relaxations, from a learned potential's search, with the other methods as single points on those structures, scaled to their own lattices. They're at 0 K, with one guest in a small periodic cell. A guest is kept to its named sort of site, in the bulk too, though it may prefer another. In our tests on 6 cases in conducting compounds, twice the area moved the lowest segregation energy by 0.03 eV on average (3% of the mean size, and at most 0.05 eV), and the change in the work of separation by 0.02 eV on average (2% of the mean size, and at most 0.03 eV). Harder searches on other potentials found a form over 0.05 eV lower, in the bulk or at the boundary, in 1 of 20 random cases, and on the faces in 1 of 20. The wider cells were of NiAl, RuAl and TiN, the searches were in those, ZrN and TaN, and neither had a silicide or an antisite. An added guest in a conducting compound has many forms. Too few measurements could be compared to pass or fail our changes to cohesion in conducting compounds. r²SCAN had the right sign for 0 of 2 guests that mechanical tests find to strengthen NiAl's boundaries, or for 2 of 2 with the guest left where the cut finds it. No other compound was checked."], "members": [{"member": "H as an interstitial", "note": "In r²SCAN, at the boundary, the cell without the guest is magnetic, which may be an artefact. In r²SCAN, on the faces, the cell without the guest is magnetic, which may be an artefact.", "r²SCAN": -0.75, "PBEsol": -0.6, "RPBE": -0.68}, {"member": "B as an interstitial", "note": "In r²SCAN, at the boundary, the cell without the guest is magnetic, which may be an artefact. In r²SCAN, on the faces, the cell without the guest is magnetic, which may be an artefact.", "r²SCAN": -0.42, "PBEsol": -0.47, "RPBE": -0.42}, {"member": "C as an interstitial", "note": "In r²SCAN, at the boundary, the cell without the guest is magnetic, which may be an artefact. In r²SCAN, on the faces, the cell without the guest is magnetic, which may be an artefact.", "r²SCAN": -0.25, "PBEsol": -0.32, "RPBE": -0.37}, {"member": "N as an interstitial", "note": "In r²SCAN, at the boundary, the cell without the guest is magnetic, which may be an artefact. In r²SCAN, on the faces, the cell without the guest is magnetic, which may be an artefact.", "r²SCAN": -0.53, "PBEsol": -0.73, "RPBE": -0.77}, {"member": "O as an interstitial", "note": "In r²SCAN, at the boundary, the cell without the guest is magnetic, which may be an artefact. In r²SCAN, on the faces, the cell without the guest is magnetic, which may be an artefact.", "r²SCAN": -1.89, "PBEsol": -2.05, "RPBE": -2.16}, {"member": "F as an interstitial", "note": "In r²SCAN, at the boundary, the cell without the guest is magnetic, which may be an artefact. In r²SCAN, on the faces, the cell without the guest is magnetic, which may be an artefact.", "r²SCAN": -3.82, "PBEsol": -3.9, "RPBE": -3.89}], "agreement": {"margin": 0.05, "all methods": {"on_each_member's_sign": {"agree": 6, "disagree": 0}, "on_each_pair's_order": {"agree": 13, "disagree": 1, "too_close_to_tell": 1}}, "PBEsol against r²SCAN": {"on_each_member's_sign": {"agree": 6, "disagree": 0}, "on_each_pair's_order": {"agree": 14, "disagree": 1}, "mean_difference": -0.0683, "mean_absolute_difference_as_percent_of_the_mean_size": 9.3, "mean_absolute_difference_in_changes_between_members_as_percent_of_their_mean_size": 9.3}, "RPBE against r²SCAN": {"on_each_member's_sign": {"agree": 6, "disagree": 0}, "on_each_pair's_order": {"agree": 13, "disagree": 1, "too_close_to_tell": 1}, "mean_difference": -0.105, "mean_absolute_difference_as_percent_of_the_mean_size": 10.1, "mean_absolute_difference_in_changes_between_members_as_percent_of_their_mean_size": 11.0}}}]}